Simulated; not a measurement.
{"formula": "AsOCl", "space_group": "P2_1/c", "property": "effective masses", "method": {"name": "r²SCAN+rVV10 without spin–orbit coupling or phonons, as the bare bands' conductivity masses, averaged over each edge's carriers at 300 K", "program": "The DFT code and BoltzTraP2 26.3.1", "known_error": "In our tests against HSE06 with spin–orbit coupling, r²SCAN's mean masses were 8% off for the electrons of 12 semiconductors and 13% off for the holes of nine, which were mostly too light."}, "notes": ["A carrier's mass is the harmonic mean over directions.", "The distance to the next band is the least at one k-point, among the states within 0.1 eV of the edge.", "Coordinates of k are in the reciprocal axes of the conventional cell.", "The remaining notes are on the crystal's structure and ground state.", "The gap in r²SCAN+rVV10 is typically 20 to 30% too narrow, by our tests."], "caution": "The crystal's structure or ground state is in some doubt; see the notes after the results.", "structure": {"cell": {"a": 6.075, "b": 4.478, "c": 10.89, "beta": 118.72}, "sites": [["As", "4e", 0.2102, 0.2019, 0.3085], ["O", "4e", 0.1121, 0.6774, 0.7783], ["Cl", "4e", 0.2739, 0.2391, 0.5293]], "relaxed_in": "r²SCAN+rVV10", "starting_structure": "a calculated one, made by putting other elements into a structure from the Materials Project or the Crystallography Open Database and relaxing it with the learned potential PET-OMat"}, "values": {"electron_mass_mₑ": 0.44, "electron_masses_by_direction_mₑ": {"along c": 0.17, "normal to the bc plane": 2.1, "along b": 2.7}, "electron_density_of_states_mass_mₑ": 0.97, "effective_density_of_conduction_states_at_300_K_per_cm3": 2.4e+19, "conduction_bottom_at": "Γ", "distance_to_the_next_conduction_band_eV": 1.37, "hole_mass_mₑ": 0.87, "hole_masses_by_direction_mₑ": {"at 2° from c": 0.4, "along b": 1.4, "at 2° from the normal to the bc plane": 4.9}, "hole_density_of_states_mass_mₑ": 1.3, "effective_density_of_valence_states_at_300_K_per_cm3": 3.8e+19, "valence_top_at": "zone-boundary point k = (0.5, 0, 0)", "distance_to_the_next_valence_band_eV": 0.61}, "ground_state": {"method": "r²SCAN+rVV10", "program": "dft", "energy_above_hull_meV_per_atom": 5, "magnetic_order": "none"}, "notes_on_the_results": {"notes": ["The remaining notes are on the crystal's structure and ground state.", "The crystal's relaxation moved far from the starting structure.", "The crystal lies 5 meV per atom above another structure of this formula, one from Alexandria in space group C2."]}, "run_times": {"this_property": ["r²SCAN+rVV10 single point with band energies, 6 runs (12 atoms, 36 k-points): from 7 s to 30 s (both of those: bands at 320 k-points) on 16 vCPUs, summing to 81 s.", "BoltzTraP2, band interpolation and Boltzmann transport (12 atoms, 2 bands, 685 irreducible k-points): 30 s on 4 vCPUs (AMD EPYC).", "Together these used 24 vCPU-minutes."]}}